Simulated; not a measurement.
{"subject": "A step of wet etching: the Zr–O bond of ZrF₃–OZr(OH)₃, attacked in water by water, with 3 further water molecules", "context": "The cluster is a free molecule that stands for one site of ZrO₂, with no lattice to hold it. A metal starts with at most four neighbours here, fewer than it has in many solids, and so may react far more easily than its film. Its levels include its uptake of water, which is taken to be fast, so they aren't like for like with a nonmetal's. It can take up only the case's own few waters, which it shares with any second metal, so it may still have too few. The etchant is met in rinses and every aqueous bath. Clusters and etchants are crossed systematically, so this needn't be a workable etch, and one step's rate isn't a film's etch rate.", "cluster_smiles": "[OH][Zr]([OH])([OH])[O:2][Zr:1]([F])([F])[F]", "etchant_smiles": "[OH2:3]", "numbered_atoms": "1 is the centre, 2 leaves it, and 3 or an atom like it attacks. Protons on N, O, S and halogens are free to move, so the names are of the starting forms.", "total_charge": 0, "method": {"search": "A learned potential (OrbMol-v2), with a correction for the solvent that we fitted to DFT, searched at random for the complexes, intermediates and saddles, with protons passing directly or by way of the other molecules. It kept only paths on which the named etchant breaks the named bond, though a water may bind the centre too, and which leave the cluster's other bonds whole. So an attack by another of the molecules, on another bond or on a capping group may be faster. It also left out structures with a further bridge to a metal, which can be much lower. Most of that search ran on a quicker network that we taught to copy the potential, which then refined the lowest. A second search tried more of the waters on each metal, and other ways of sharing them and their protons, at the minima and saddles of the likelier paths, and a third did so again at those that then seemed to decide the barrier. DFT converged those that seemed clearly lower, and ωB97M-V chose among them. B3LYP-D4 binds each of a metal's ligands about 10 kJ/mol more weakly than ωB97M-V. That, and its liking for H₃O⁺, were then allowed for in choosing those forms, the paths and the side wells. All structures are closed shells, so no path by way of radicals, or of the solid's own electrons and holes, was searched.", "structures_and_vibrations": "B3LYP-D4 in PySCF, in a C-PCM continuum of water with SMD's radii (but at least 2 Å for metals), then converged the lowest candidates, followed each saddle downhill to both its ends by relaxations in short steps, and gave the vibrations, by differences of its forces. Its basis is def2-SVP on H to F, and def2-TZVP on heavier atoms without the main groups' f functions, with diffuse functions on N, chalcogens and halogens. Every structure, vibration and energy here is from DFT or beyond. ", "energies": "Final energies are single points by PySCF, in the def2-TZVPD basis with density fitting, in SMD's continuum of water at 25 °C, with SMD18's radii for Br and I and at least 2 Å for each metal. Elements past Kr have def2's scalar-relativistic core potentials, and there is no other relativity, no spin–orbit coupling and no counterpoise correction. The second continuum is C-PCM, with 1.2 times the van der Waals radii (1.32 Å for H, and at least 2.4 Å for metals) and no surface tensions. The values in a vacuum are on the same structures. There most ions with two or more negative charges don't bind their last electrons, which only the basis holds in. CCSD(T) is a composite estimate of its basis limit in a vacuum, with ωB97M-V's solvation energy added: Hartree–Fock in quadruple zeta, MP2's correlation extrapolated from triple and quadruple zeta (both by PySCF), and Psi4's DLPNO-CCSD(T) less its local MP2 in triple zeta, with its normal cut-offs, but for a tight one on pairs and looser ones on triples. The bases are jun-cc-pV(n+d)Z for H, B to F and Al to Cl, cc-pwCVnZ for the d block, and aug-cc-pwCVnZ less its highest diffuse shell for the heavier p block, with core potentials from Cu on. The d block's outer cores and the heavier p block's d shells are correlated, and other cores are frozen. On 14 small reactions of ours, the local approximation was 0.014 eV (0.6% of their mean size) from canonical CCSD(T) on average, and at most 0.04 eV (3%), and bound every complex a little too weakly.", "charges_and_bond_orders": "Charges, Wiberg's bond orders (both in intrinsic atomic orbitals) and frontier levels are ωB97M-V's in SMD. Atoms are numbered by their lines in that point's own structure, and angles are in degrees.", "free_energies": "A free energy adds to each method's energy the zero-point and thermal terms of a rigid rotor and harmonic oscillator, with Grimme's free-rotor entropy for soft modes, at 1 mol/L. Each state is the lowest arrangement that was found for it, with no symmetry number or entropy of conformers, so values are for one bond. Changes of conformer and of hydrogen bonds, the moves of protons away from an intermediate's centre or within the reactants' and products' complexes, and a metal's uptake of water are all taken to be fast.", "barriers_and_rates": "The barrier is the largest rise in free energy along the path, from the separate reactants, their complex, or any intermediate that is reached before that rise's top. B3LYP-D4, with estimated thermal terms, judges which minima off the path are so reached. But where such a minimum seemed deep enough to raise the barrier, and its way in lay within about 30 kJ/mol of that top, ωB97M-V at 25 °C settles it for all methods. Every method's barrier is along the path that is lowest by ωB97M-V, which needn't be its own lowest. Rates are Eyring's, with no tunnelling or recrossing. The continuum is that of pure water at 25 °C at every temperature, which is a rough stand-in for a hot or concentrated bath, and its own entropy is counted in the energy. Bringing molecules together costs a gas's entropy here, so a barrier from the separate reactants probably grows too fast with temperature, by roughly 15 kJ/mol in 100 K, and these rates give no reliable activation energy."}, "known_errors": "These calculations missed their check against measurements, in every method. On 31 measured rates of molecules in water, ωB97M-V's barriers are 13 kJ/mol (17%) off on average, which is over a hundredfold in rate. It orders 49 of 53 clearly different pairs of molecules' rates rightly, but its differences are about as far off as the measured ones are large. Against 19 etch rates of Si, Ge and their compounds, each taken as one site's barrier, it's 27 kJ/mol (30%) off, and orders only 16 of 21 clear pairs rightly, so it doesn't predict selectivities. Its 22 activation energies are 30 kJ/mol (51%) too low on average. No molecule tested an oxidation, fluoride's attack on Si, or any bond of Si or Ge but Si–O, and nothing tested HfO₂, ZrO₂, a low-k film or any III–V compound but AlN. For metals, ωB97M-V's barriers are 15 kJ/mol (29%) too low on average for eight exchanges on dissolved Al and Ga. Against nine etch rates of metals' oxides they are 44 (54%) too low, and order only 8 of 14 clear pairs rightly. In our own tests, three new searches in place of the one, with an earlier and less thorough way of following them up, moved 102 barriers by 4 kJ/mol (6%) on average, 13 of them by over 10, and by at most 26. Converging and vibrating the structures again in a triple-zeta basis on every atom moved 21 smaller cases' barriers by 1.2 kJ/mol (1.4%) on average, and by at most 4. The forces leave out the grid's response. Adding it, on a finer grid, moved 34 structures' free energies by 0.3 kJ/mol on average (0.4% of a typical barrier), and by at most 3.", "separate_reactants": {"about": "The zero of every level is the cluster alone at 1 mol/L, and the etchant together with its waters at 13.8 mol/L, which is pure water's 55.3 shared among such clusters, each in the continuum. Its metal has taken up no more water there, so the other levels include any that it then binds.", "cluster": {"centre": "Zr6", "centre's_charge": 2.01, "centre's_neighbours": [{"atoms": "Zr6–O5", "group": "O(Zr), which leaves", "length_ang": 1.915, "bond_order": 1.05, "charge": -0.82, "hydrogen_bonds_accepted": 0}, {"atoms": "Zr6–F7", "group": "F", "length_ang": 1.956, "bond_order": 0.74, "charge": -0.56, "hydrogen_bonds_accepted": 0, "angle_from_the_leaving_atom": 107}, {"atoms": "Zr6–F8", "group": "F", "length_ang": 1.956, "bond_order": 0.73, "charge": -0.56, "hydrogen_bonds_accepted": 0, "angle_from_the_leaving_atom": 108}, {"atoms": "Zr6–F9", "group": "F", "length_ang": 1.955, "bond_order": 0.73, "charge": -0.56, "hydrogen_bonds_accepted": 0, "angle_from_the_leaving_atom": 108}], "highest_filled_eV": -11.29, "lowest_empty_eV": 0.469, "imaginary_modes_counted_as_real_per_cm": ["26i"]}, "etchant_with_its_waters": {"molecules": "4 H₂O", "highest_filled_eV": -11.552}}, "mechanism": "hydrolysis, in which the metal's uptake of water isn't counted as a step of its own", "lowest_path_found": [{"point": "the reactants' complex", "molecules": "Zr₂H₁₁O₈F₃", "free_energy_at_25_C_kJ_per_mol": {"ωB97M-V": -113.2, "PBE0-D3(BJ)": -82.8, "r²SCAN-D4": -105.3, "LC-ωPBE-D3(BJ)": -107.0, "ωB97M-V in C-PCM": -160.6}, "energy_without_thermal_terms_by_ωB97M-V_kJ_per_mol": -170.8, "centre": "Zr6", "centre's_charge": 1.86, "centre's_neighbours": [{"atoms": "Zr6–O5", "group": "OH(Zr), which leaves", "length_ang": 2.169, "bond_order": 0.47, "charge": -0.83, "hydrogen_bonds_accepted": 0}, {"atoms": "Zr6–F7", "group": "F", "length_ang": 1.999, "bond_order": 0.67, "charge": -0.59, "hydrogen_bonds_accepted": 0, "angle_from_the_leaving_atom": 172}, {"atoms": "Zr6–F8", "group": "F", "length_ang": 1.985, "bond_order": 0.69, "charge": -0.58, "hydrogen_bonds_accepted": 0, "angle_from_the_leaving_atom": 92}, {"atoms": "Zr6–F9", "group": "F", "length_ang": 2.016, "bond_order": 0.62, "charge": -0.61, "hydrogen_bonds_accepted": 0, "angle_from_the_leaving_atom": 88}, {"atoms": "Zr6–O11", "group": "OH₂", "length_ang": 2.28, "bond_order": 0.33, "charge": -0.74, "hydrogen_bonds_accepted": 0, "angle_from_the_leaving_atom": 85}, {"atoms": "Zr6–O13", "group": "OH", "length_ang": 2.065, "bond_order": 0.66, "charge": -0.85, "hydrogen_bonds_accepted": 1, "angle_from_the_leaving_atom": 87}]}, {"point": "saddle 1", "what": "Between the two ends of its descents, Zr6–O5 breaks.", "unstable_mode_per_cm": "75i", "that_mode_mostly_changes": ["O5–Zr6"], "free_energy_at_25_C_kJ_per_mol": {"ωB97M-V": -62.6, "PBE0-D3(BJ)": -38.3, "r²SCAN-D4": -59.2, "LC-ωPBE-D3(BJ)": -55.2, "ωB97M-V in C-PCM": -99.0}, "energy_without_thermal_terms_by_ωB97M-V_kJ_per_mol": -115.6, "centre": "Zr6", "centre's_charge": 1.88, "centre's_neighbours": [{"atoms": "Zr6–O5", "group": "OH(Zr), which leaves", "length_ang": 3.239, "bond_order": 0.05, "charge": -0.84, "hydrogen_bonds_accepted": 0}, {"atoms": "Zr6–F7", "group": "F", "length_ang": 2.055, "bond_order": 0.53, "charge": -0.59, "hydrogen_bonds_accepted": 1, "angle_from_the_leaving_atom": 81}, {"atoms": "Zr6–F8", "group": "F", "length_ang": 2.009, "bond_order": 0.62, "charge": -0.59, "hydrogen_bonds_accepted": 1, "angle_from_the_leaving_atom": 59}, {"atoms": "Zr6–F9", "group": "F", "length_ang": 2.003, "bond_order": 0.64, "charge": -0.61, "hydrogen_bonds_accepted": 0, "angle_from_the_leaving_atom": 83}, {"atoms": "Zr6–O11", "group": "OH", "length_ang": 2.055, "bond_order": 0.68, "charge": -0.85, "hydrogen_bonds_accepted": 1, "angle_from_the_leaving_atom": 77}, {"atoms": "Zr6–O13", "group": "OH", "length_ang": 1.971, "bond_order": 0.93, "charge": -0.83, "hydrogen_bonds_accepted": 0, "angle_from_the_leaving_atom": 169}]}, {"point": "the products' complex", "molecules": "ZrH₅O₃F₃ + ZrH₆O₅", "free_energy_at_25_C_kJ_per_mol": {"ωB97M-V": -71.7, "PBE0-D3(BJ)": -53.5, "r²SCAN-D4": -71.5, "LC-ωPBE-D3(BJ)": -69.8, "ωB97M-V in C-PCM": -114.7}, "energy_without_thermal_terms_by_ωB97M-V_kJ_per_mol": -131.6, "centre": "Zr6", "centre's_charge": 1.87, "centre's_neighbours": [{"atoms": "Zr6–O5", "group": "OH(Zr), which leaves", "length_ang": 4.279, "bond_order": 0, "charge": -0.84, "hydrogen_bonds_accepted": 1}, {"atoms": "Zr6–F7", "group": "F", "length_ang": 1.984, "bond_order": 0.69, "charge": -0.57, "hydrogen_bonds_accepted": 0}, {"atoms": "Zr6–F8", "group": "F", "length_ang": 2.009, "bond_order": 0.63, "charge": -0.6, "hydrogen_bonds_accepted": 0}, {"atoms": "Zr6–F9", "group": "F", "length_ang": 1.982, "bond_order": 0.69, "charge": -0.57, "hydrogen_bonds_accepted": 0}, {"atoms": "Zr6–O11", "group": "OH₂", "length_ang": 2.231, "bond_order": 0.38, "charge": -0.73, "hydrogen_bonds_accepted": 0}, {"atoms": "Zr6–O12", "group": "OH₂", "length_ang": 2.228, "bond_order": 0.38, "charge": -0.72, "hydrogen_bonds_accepted": 0}, {"atoms": "Zr6–O13", "group": "OH", "length_ang": 2.061, "bond_order": 0.67, "charge": -0.85, "hydrogen_bonds_accepted": 1}]}], "barrier": {"at_25_C_kJ_per_mol": {"ωB97M-V": 50.5, "PBE0-D3(BJ)": 44.5, "r²SCAN-D4": 46.2, "LC-ωPBE-D3(BJ)": 51.8, "ωB97M-V in C-PCM": 61.6}, "range_over_the_methods_kJ_per_mol": 17.1, "that_range_as_percent_of_ωB97M-V's_barrier": 34, "by_ωB97M-V_it_runs": "from the reactants' complex to saddle 1", "its_parts_by_ωB97M-V_kJ_per_mol": {"energy_in_a_vacuum": 56.4, "the_continuum": -1.2, "zero_point_energy": -3.5, "thermal_enthalpy": 0.0, "minus_T_times_entropy": -1.1}, "the_same_rise_by_the_structures'_B3LYP-D4_kJ_per_mol": 50.1}, "rates": [{"celsius": 25, "barrier_by_ωB97M-V_kJ_per_mol": 50.5, "log10_of_the_rate_per_second_in_pure_water": {"ωB97M-V": 3.9, "PBE0-D3(BJ)": 5.0, "r²SCAN-D4": 4.7, "LC-ωPBE-D3(BJ)": 3.7, "ωB97M-V in C-PCM": 2.0}}, {"celsius": 80, "barrier_by_ωB97M-V_kJ_per_mol": 50.5, "log10_of_the_rate_per_second_in_pure_water": {"ωB97M-V": 5.4, "PBE0-D3(BJ)": 6.3, "r²SCAN-D4": 6.0, "LC-ωPBE-D3(BJ)": 5.2, "ωB97M-V in C-PCM": 3.8}}, {"celsius": 160, "barrier_by_ωB97M-V_kJ_per_mol": 50.5, "log10_of_the_rate_per_second_in_pure_water": {"ωB97M-V": 6.9, "PBE0-D3(BJ)": 7.6, "r²SCAN-D4": 7.4, "LC-ωPBE-D3(BJ)": 6.7, "ωB97M-V in C-PCM": 5.5}}], "net_reaction": {"about": "That bond's reaction with the neutral reagent, between separate molecules in the continuum with no explicit water, each at 1 mol/L but for water, which is pure. Against eight measured equilibria, ωB97M-V's net reactions are 28 kJ/mol (109%) too favourable for the four in which HF replaces a borate's OH, and 6 (47%) off on average for the rest.", "smiles": "O + [OH][Zr]([OH])([OH])[O][Zr]([F])([F])[F] >> [OH][Zr]([F])([F])[F] + [OH][Zr]([OH])([OH])[OH]", "free_energy_at_25_C_kJ_per_mol": {"ωB97M-V": 9.3, "PBE0-D3(BJ)": 12.0, "r²SCAN-D4": 10.7, "LC-ωPBE-D3(BJ)": 10.4, "CCSD(T)": 17.0, "ωB97M-V in C-PCM": 10.7}, "energy_without_thermal_terms_by_ωB97M-V_kJ_per_mol": 39.8}, "starts_in_the_search": 11093, "series": ["MF₃–OM(OH)₃, in which what changes is the element M", "ZrF₃–OZr(OH)₃ with each etchant"], "structures_ang": {"the separate cluster": ["O -1.064 2.371 -0.874", "Zr -0.088 0.650 -0.925", "O -1.231 -0.788 -1.661", "O 1.589 0.821 -1.964", "O 0.393 0.141 0.952", "Zr 0.388 -1.192 2.327", "F 1.721 -0.667 3.659", "F -1.405 -1.240 3.106", "F 0.851 -2.907 1.510", "H -1.954 2.585 -1.188", "H -1.088 -1.344 -2.441", "H 1.889 1.569 -2.501"], "the reactants' complex": ["O 1.381 2.232 -1.612", "Zr -0.070 1.412 -0.536", "O -1.461 2.841 -0.647", "O -0.900 0.125 -1.886", "O 1.119 -0.260 0.217", "Zr 0.786 -2.376 0.559", "F 0.371 -4.331 0.616", "F 1.764 -2.326 2.285", "F 2.414 -2.744 -0.570", "O -1.274 0.709 1.259", "O -0.284 -2.336 -1.454", "O 0.980 2.543 1.228", "O -1.070 -1.849 1.293", "H 2.181 2.750 -1.451", "H -2.287 3.008 -0.174", "H -1.749 0.290 -2.322", "H 0.195 -2.696 -2.217", "H -2.192 1.013 1.315", "H 0.524 2.550 2.085", "H 2.059 -0.022 0.250", "H 1.262 3.458 1.066", "H -0.569 -1.391 -1.704", "H -1.902 -2.289 1.064", "H -1.279 -0.309 1.336"], "saddle 1": ["O 0.630 -1.458 0.552", "Zr 0.198 0.415 1.704", "O -0.421 -0.576 3.312", "O 1.444 1.209 -0.068", "O -1.493 0.594 0.665", "Zr -1.518 -0.227 -2.469", "F 0.423 0.432 -2.329", "F -2.046 1.623 -1.890", "F -3.370 -0.848 -2.024", "O 0.426 2.231 2.469", "O -0.787 -1.907 -1.539", "O 2.393 -0.114 2.340", "O -1.606 -0.368 -4.433", "H 1.538 -1.764 0.408", "H -0.511 -1.512 3.533", "H 1.108 0.938 -0.964", "H -1.402 -2.629 -1.338", "H 0.916 3.032 2.245", "H 3.116 0.333 1.870", "H -1.749 1.287 0.035", "H 2.597 -0.032 3.286", "H 1.573 2.170 -0.097", "H -1.549 -1.167 -4.977", "H 0.090 -1.664 -0.292"], "the products' complex": ["O -0.493 -1.662 -0.958", "Zr 0.591 -1.807 1.037", "O 0.273 -3.767 0.747", "O 2.010 -0.763 -0.002", "O -0.992 -0.669 1.677", "Zr -0.572 2.371 -1.305", "F 0.421 3.291 -2.754", "F -0.328 3.953 -0.091", "F -2.369 2.885 -1.966", "O 1.506 -1.876 2.762", "O -1.767 1.301 0.246", "O 1.191 1.698 -0.120", "O -0.319 0.557 -2.251", "H -0.456 -0.788 -1.482", "H 0.423 -4.411 1.454", "H 2.281 -1.045 -0.889", "H -1.457 0.516 0.829", "H 1.889 -1.895 3.645", "H 1.543 0.745 -0.087", "H -1.074 -0.472 2.622", "H 1.490 2.159 0.678", "H -2.735 1.270 0.200", "H 0.336 0.421 -2.951", "H -1.393 -2.013 -1.040"]}, "run_times": ["search by a learned potential (OrbMol-v2) plus a model of solvation (24 atoms): 749 s on 32 vCPUs (AMD EPYC).", "convergence of saddles, with the descents to their ends, by B3LYP-D4 in C-PCM water, in PySCF, 2 runs (24 atoms): 1,081 to 1,690 s each on 8 vCPUs (AMD EPYC, Intel Xeon).", "relaxation of the lowest candidates by B3LYP-D4 in C-PCM water, in PySCF, 4 runs (12 to 24 atoms): 385 to 919 s each on 8 vCPUs (AMD EPYC, Intel Xeon).", "search by a learned potential (OrbMol-v2) plus a model of solvation, 5 runs (12 to 24 atoms): 78 to 794 s each on 16 vCPUs (AMD EPYC, Intel Xeon).", "vibrations by B3LYP-D4 in C-PCM water, in PySCF, 4 runs (12 to 24 atoms): 248 to 2,305 s each on 16 vCPUs (AMD EPYC).", "def2-TZVPD single points in PySCF, in four functionals in SMD water, and in ωB97M-V also in C-PCM and a vacuum, 5 runs (24 atoms): 580 to 849 s each on 8 vCPUs (AMD EPYC, Intel Xeon).", "relaxation of the lowest candidates by B3LYP-D4 in C-PCM water, in PySCF, 4 runs (3 to 12 atoms): 17 to 136 s each on 4 vCPUs (AMD EPYC).", "vibrations by B3LYP-D4 in C-PCM water, in PySCF, 4 runs (3 to 12 atoms): 7 to 235 s each on 4 vCPUs (AMD EPYC, Intel Xeon).", "search by a learned potential (OrbMol-v2) plus a model of solvation, 3 runs (3 to 9 atoms): 10 to 228 s each on 4 vCPUs (AMD EPYC).", "def2-TZVPD single points in PySCF, in four functionals in SMD water, and in ωB97M-V also in C-PCM and a vacuum, 5 runs (3 to 12 atoms): 18 to 476 s each on 4 vCPUs (AMD EPYC)."]}